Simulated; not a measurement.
{"formula": "Bi2ZnPdO6", "space_group": "R3", "property": "spontaneous polarisation and its reversal", "method": {"name": "r²SCAN, by the Berry phase along a path from a relaxed non-polar structure, at 0 K", "program": "The DFT code, with our own scripts for that structure, the path, the branch and the barrier", "known_error": "In our tests on 22 ferroelectric phases, the polarisation at 0 K was typically 28% from the one measured at finite temperature and usually too high, by half or more in all five with barriers under 5 meV per atom. At worst it was 6.6 times the measured one in SrBi₂Ta₂O₉ and 3.5 times in Sn₂P₂S₆, or 1.9 and 2.3 times other published values, which we took up only after seeing those misses. No measurement tests the barrier or the field."}, "notes": ["The polarisation is the change from the reference, a non-polar structure halfway to the reversed crystal, on the one branch that the Berry phase follows over 5 points of a path from there to the crystal, which are interpolated and not relaxed. It is the charge that this route carries, and one that moves other atoms, or turns whole molecules, can give another size or the opposite sign.", "The reference was relaxed with its symmetry held, and is given with its own axes, origin and order of sites.", "The shifts of the crystal's sites run from the reference to the crystal, and are measured from the mean of the O atoms.", "The ideal field comes from the path's steepest slope of the energy against the polarisation, with the whole crystal turning over at once. Real crystals switch at far lower fields, by moving the walls between domains, if they don't break down first.", "References were sought only in the crystal's primitive cell. An antipolar order that needs a larger cell wasn't tried, and could lie far lower, even below the crystal.", "Where a cation has a lone pair, as Pb, Bi and Sn can, r²SCAN can greatly overstate the polar distortion, as it did in PbTiO₃ and Sn₂P₂S₆.", "Spin–orbit coupling, which the path leaves out, may narrow the gap along it, and if it closes the gap the polarisation doesn't hold.", "The remaining notes are on the crystal's structure and ground state.", "The gap of an oxide of Zn, Cd, In or tetravalent Sn in r²SCAN is often half the real one."], "caution": "Some of these results are doubtful; see the notes after them.", "structure": {"cell": {"a": 5.636, "c": 13.799}, "sites": [["Bi", "3a", 0, 0, 0], ["Bi", "3a", 0, 0, 0.4944], ["Zn", "3a", 0, 0, 0.226], ["Pd", "3a", 0, 0, 0.7133], ["O", "9b", 0.0989, 0.3493, 0.7865], ["O", "9b", 0.103, 0.7406, 0.2877]], "relaxed_in": "r²SCAN", "starting_structure": "a calculated one from the Alexandria database"}, "values": {"spontaneous_polarisation_μC_per_cm2": 82.7, "switching_barrier_upper_bound_meV_per_atom": 73.5, "polar_well_depth_upper_bound_meV_per_atom": 2.5, "ideal_switching_field_upper_bound_MV_per_cm": 46.4, "its_components_along_the_axes_μC_per_cm2": {"c": 82.7}, "quanta_between_branches_μC_per_cm2": {"c": 175}, "shifts_along_the_polarisation_Å": {"Bi1": 0.98, "Bi2": 0.22, "Zn": 0.31, "Pd": 0.13, "O1": -0.18, "O2": 0.18}, "reference_band_gap_eV": 1.03, "reference_energy_above_the_crystal_meV_per_atom": 2.5, "reference_structure": {"space_group": "R-3", "cell": {"a": 5.692, "c": 13.592}, "sites": [["Bi", "6c", 0, 0, 0.2748], ["Zn", "3a", 0, 0, 0], ["Pd", "3b", 0, 0, 0.5], ["O", "18f", 0.0351, 0.4385, 0.2624]]}}, "ground_state": {"method": "r²SCAN", "program": "dft", "energy_above_hull_meV_per_atom": 40, "magnetic_order": "none"}, "notes_on_the_results": {"notes": ["The path has a hump, 42% of the way from the crystal to the reference. It may be far smaller or absent on a better path, and another route could be easier. Without the hump, the barrier would be the reference's own height.", "The path has a gap at every point that was calculated.", "Another reference, in space group R-3m, lies 75.2 meV per atom above the crystal. Its unrelaxed path's barrier is 146 meV per atom. It gives the same polarisation."]}, "run_times": {"this_property": ["r²SCAN relaxation, 2 runs (10 atoms, 4×4×4 k-mesh, 10 steps): 15 to 17 s each on 4 vCPUs (AMD EPYC).", "r²SCAN single point, 2 runs (10 atoms, 7×7×7 k-mesh): 10 to 15 s each on 4 vCPUs (AMD EPYC).", "r²SCAN single point with band energies, 4 runs (10 atoms, 4×4×4 k-mesh): from 6 s (bands at 17 k-points) to 10 s (bands at 90 k-points) on 4 vCPUs (AMD EPYC), summing to 31 s.", "r²SCAN single point with Berry-phase polarisation, 11 runs (10 atoms, 8×8×8 k-mesh): 16 to 30 s each on 4 vCPUs (AMD EPYC), summing to 4.4 min.", "Together these used 24 vCPU-minutes."]}}